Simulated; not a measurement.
{"formula": "BaCu2GeSeS3", "space_group": "P1", "property": "Bader charges", "method": {"name": "r²SCAN, with Bader's analysis of the density", "program": "our DFT code", "known_error": "In our tests on over 100 crystals, our DFT code's and VASP's mean charges of an element differed by 0.01 e in the median, and by about 0.3 e at most, in perchlorates, where our DFT code's match a calculation with all the electrons."}, "notes": ["Sites are numbered by element in the order of the structure's list, and are given only where an element's atoms differ by 0.05 e or more.", "A Bader charge is not an oxidation state: in a salt it's usually smaller, and in an alloy it also counts how the atoms share the space.", "Our own script averages the atoms' charges, and gives any maximum of the density on a bond between two like atoms of a non-metal or metalloid to those atoms.", "The remaining notes are on the crystal's structure and ground state.", "r²SCAN puts Cu's and Ag's filled d levels too high, so such a compound's gap is typically 0.6 to 1.1 eV too narrow, and can close."], "values": {"mean_charges_e": {"Ba": 1.53, "Cu": 0.4, "Ge": 1.31, "Se": -0.81, "S": -0.95}, "charges_of_unlike_sites_e": {"Cu1": 0.43, "Cu2": 0.38}, "mean_basin_volumes_Å3": {"Ba": 27.4, "Cu": 16.7, "Ge": 13.3, "Se": 31.3, "S": 28.1}}, "structure": {"cell": {"a": 6.283, "b": 6.287, "c": 6.332, "alpha": 60.86, "beta": 80.69, "gamma": 61.14}, "sites": [["Ba", "1a", 0, 0, 0], ["Cu", "1a", 0.3333, 0.4901, 0.6599], ["Cu", "1a", 0.6691, 0.4962, 0.3522], ["Ge", "1a", 0.5043, 0.9819, 0.513], ["Se", "1a", 0.4884, 0.3818, 0.1643], ["S", "1a", 0.1747, 0.9377, 0.5024], ["S", "1a", 0.5076, 0.0394, 0.8345], ["S", "1a", 0.8398, 0.6135, 0.5195]], "relaxed_in": "r²SCAN", "starting_structure": "a calculated one from the Open Quantum Materials Database"}, "ground_state": {"method": "r²SCAN", "program": "our DFT code", "energy_above_hull_meV_per_atom": 49, "magnetic_order": "none"}, "run_times": {"this_property": ["Our DFT code, r²SCAN single point with Bader charges (8 atoms, 6×6×6 k-mesh): 16 s on 16 vCPUs (AMD EPYC)."]}}